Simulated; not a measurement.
{"formula": "Tl3Ce2YS6", "space_group": "C2/m", "property": "refractive index and optical absorption", "method": {"name": "r²SCAN+rVV10 by independent particles, moved to HSE06's gap, without excitons, local fields, phonons or spin–orbit coupling", "program": "dft", "known_error": "We have no test on magnets, and in our tests on 54 other crystals with direct gaps over 1.2 eV, it missed the refractive index measured below the gap by 3% on average."}, "notes": ["Spin–orbit coupling, which is left out, splits a partly filled f shell, and may change the gap and this spectrum markedly.", "The onsets share the error of HSE06's gap. We have no test on such magnets, and in our tests on 44 magnetic insulators of 3d metals HSE06 missed the measured gap by 0.7 eV on average.", "Coordinates of k are in the reciprocal axes of the conventional cell.", "The remaining notes are on the crystal's structure and ground state.", "r²SCAN leaves the 4f electron of trivalent Ce at the Fermi level, which can make an insulator a metal. A partly filled 4f shell has several states in r²SCAN, and a calculation can end in one that is up to 0.1 eV per atom above the lowest.", "Beside the open 4f shell of trivalent Ce, Eu or Yb, the gap in r²SCAN+rVV10 usually opens at the 4f levels, and was 4 to 8 times too narrow in our tests on five oxides.", "r²SCAN+rVV10 can choose the wrong magnetic order, or give one to a crystal that really has none."], "caution": "Some of these results are doubtful; see the notes after them.", "values": {"refractive_index_at_long_wavelengths": 2.35, "electronic_permittivity": 5.53, "refractive_index_at_589_nm": 2.45, "refractive_index_at_589_nm_by_polarisation": {"along a": 2.44, "along b": 2.44, "perpendicular to the ab plane": 2.46}, "birefringence_at_long_wavelengths": 0.02, "birefringence_at_589_nm": 0.019, "abbe_number": null, "onset_of_direct_absorption_at_1_per_μm_eV": 2.76, "onset_above_band_gap_eV": 0.36, "onset_of_direct_absorption_at_10_per_μm_eV": 5.0, "direct_absorption_at_589_nm_per_μm": 0, "efficiency_of_an_ideal_solar_cell_0.5_μm_thick_by_direct_absorption_percent": 5.7}, "structure": {"cell": {"a": 7.155, "b": 12.384, "c": 7.778, "beta": 107.83}, "sites": [["Tl", "2a", 0, 0, 0], ["Tl", "4g", 0, 0.3323, 0], ["Ce", "4h", 0, 0.1666, 0.5], ["Y", "2d", 0, 0.5, 0.5], ["S", "4i", 0.2455, 0, 0.7063], ["S", "8j", 0.2294, 0.3384, 0.7033]], "relaxed_in": "r²SCAN+rVV10", "starting_structure": "a calculated one from the Alexandria database"}, "ground_state": {"method": "r²SCAN+rVV10", "program": "dft", "energy_above_hull_meV_per_atom": 3, "magnetic_order": "ferromagnetic", "kind_of_order_is_decided_in_this_method": false}, "notes_on_the_results": {"notes": ["Every transition is moved up by 1.88 eV, which makes the least direct gap 2.70 eV, as in HSE06. The band gap in HSE06 is 2.39 eV, and without a phonon or the flip of a spin nothing is absorbed between the two.", "The transition across r²SCAN+rVV10's least direct gap, at a point near k = (0.31, 0, −0.32), is forbidden or nearly so: its Kane energy 2|p|²/m is under 0.01 eV. The first transition at that point whose mean Kane energy is 1 eV or more lies 2.76 eV higher.", "The polarisations' onsets lie close together: their spread, from where one reaches 1 per μm to where all do, is 0.03 eV.", "Up to 10 eV, the mean ε₂, smoothed by 0.1 eV, has peaks of 0.42 at 3.0 eV and 13 at 6.3 eV.", "The mean index rises by 0.0859 from 656 to 486 nm, for an Abbe number of 16.9, which doesn't count, since the crystal absorbs at or near those wavelengths.", "Sunlight (AM1.5G) offers 7.6 mA/cm² above the band gap of 2.39 eV, of which a film 500 nm thick on a mirror, with no reflection at its front, absorbs 3.0 by direct transitions. With only the radiative loss of a perfect absorber with that gap, a film's efficiency would be 5.7%. That is as uncertain as the absorption near the edge.", "The shift exceeds the gap that it corrects, so the strength of the absorption near the edge is uncertain. Where that absorption is strong, the index is uncertain too, even at long wavelengths. In a magnet one shift for all transitions is crude, and those within an ion's own shell, which colour many such crystals, are missing. With Tl, spin–orbit coupling could lower the edge by anything from almost nothing to about 1.2 eV, and no value from this spectrum is corrected for that. If p, d or f levels of Tl form a band edge, spin–orbit coupling mixes them, which can brighten a weak or forbidden transition, though not one that parity forbids. r²SCAN+rVV10 misplaces the f levels of Ce, so the transitions from or to them are unreliable.", "The remaining notes are on the crystal's structure and ground state.", "The magnetic order is undecided, since the lowest states are too close to rank with confidence.", "The magnetic order is in doubt, since the runs that ranked the orders may have filled the orbitals differently."]}, "run_times": {"this_property": ["HSE06 single point with band energies (12 atoms, 3×3×3 k-mesh, bands at 7 k-points, spin-polarised): 3.9 min on 16 vCPUs (Intel Xeon).", "r²SCAN+rVV10 single point with independent-particle optics, 2 runs (12 atoms, 135 k-points, spin-polarised): 77 s (1 k-point for the optics, 48 empty bands) and 8.1 min (88 empty bands, k·p interpolation between the k-points) on 16 vCPUs (Intel Xeon).", "Together these used 3.5 vCPU-hours."]}}